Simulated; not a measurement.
{"formula": "La8P3Se4S", "space_group": "R-3m", "property": "relaxed structure and formation energy", "method": {"name": "r²SCAN+rVV10", "program": "dft"}, "notes": ["A learned potential took the relaxation's first steps, and DFT finished it. No distortion of lower symmetry was looked for, except any that an order of spins or orbitals brings, so the crystal may be unstable against one.", "The hull is built from a list of measured and predicted phases of these elements, in the same method. Most of those were relaxed by a learned potential and then loosely by DFT, which in a few left the potential's cell as it was.", "The states at the Fermi level are averaged over about 0.1 eV.", "A label such as La1 counts that element's sites, in the structure's order.", "The formation energy is relative to double hcp La, black P (measured enthalpies usually start from red P or else from white P, which lies higher), trigonal Se and orthorhombic S₈.", "Our list of phases has no other structure of this formula, so none was compared."], "values": {"formation_energy_eV_per_atom": -2.195, "energy_above_hull_meV_per_atom": 0, "cohesive_energy_eV_per_atom": 5.84, "band_gap_eV": 0.0, "states_at_fermi_level_per_eV_per_atom": 0.35, "unenhanced_sommerfeld_coefficient_mJ_per_K2_per_mol_of_atoms": 0.82, "density_g_per_cm3": 5.84, "volume_Å3_per_atom": 27.57, "magnetic_order": "none", "dimensions_of_bonding": 3, "is_polar": false, "nearest_neighbours_Å": {"La–P": 2.95, "La–S": 2.97, "La–Se": 3.07}, "neighbours": {"La1": "3 P at 2.96 Å and 3 Se at 3.09 Å [LaP₃Se₃ octahedron]", "La2": "2 P at 2.95 Å, 1 S at 2.97 Å and 3 Se (1 at 3.07 and 2 at 3.10 Å) [LaP₂SSe₃ octahedron]", "P": "6 La (4 at 2.95 and 2 at 2.96 Å)", "Se1": "6 La at 3.07 Å", "Se2": "6 La (2 at 3.09 and 4 at 3.10 Å)", "S": "6 La at 2.97 Å"}, "lowest_mixture_of_other_formulas": [{"formula": "La3PSe2", "space_group": "C2/m", "share_of_atoms": 0.562, "formation_energy_eV_per_atom": -2.187, "structure_is_by_analogy": true}, {"formula": "La2PSe", "space_group": "R-3m", "share_of_atoms": 0.25, "formation_energy_eV_per_atom": -2.127, "structure_is_from": "Alexandria"}, {"formula": "La3PS2", "space_group": "Immm", "share_of_atoms": 0.188, "formation_energy_eV_per_atom": -2.296, "structure_is_from": "Alexandria"}], "energy_above_that_mixture_meV_per_atom": -2}, "structure": {"cell": {"a": 8.504, "c": 21.128}, "sites": [["La", "6c", 0, 0, 0.2446], ["La", "18h", 0.1654, 0.8346, 0.0887], ["P", "9d", 0.5, 0, 0.5], ["Se", "3a", 0, 0, 0], ["Se", "9e", 0.5, 0, 0], ["S", "3b", 0, 0, 0.5]], "relaxed_in": "r²SCAN+rVV10", "before_relaxation": {"source": "a calculated one from the Alexandria database", "space_group": "R-3m", "cell": {"a": 8.521, "c": 21.207}, "sites": [["La", "6c", 0, 0, 0.2443], ["La", "18h", 0.1653, 0.8347, 0.089], ["P", "9d", 0.5, 0, 0.5], ["Se", "3a", 0, 0, 0], ["Se", "9e", 0.5, 0, 0], ["S", "3b", 0, 0, 0.5]]}}, "notes_on_the_results": {"notes": ["Through its 3 P and 3 Se, La1 shares edges with 12 La, and corners with 6 La (La–P/Se–La 180°). Through its 2 P, 3 Se and 1 S, La2 shares edges with 12 La, and corners with 6 La (La–P/S/Se–La 180°).", "The relaxed crystal is itself among the listed phases, one from Alexandria.", "No lower state came from starting with parallel or opposed spins."], "on_the_method": {"known_error": "On compounds with a large volume per atom in our tests, it missed measured formation enthalpies by 0.06 eV per atom and volumes by 1.7% on average. Its competing phases and elements may have used any of our builds. Put on one zero, their energies agreed within 0.13 meV per atom in nine of ten, but about one magnetic run in fifty ended in another state."}}, "run_times": {"relaxation_and_ground_state": ["The learned potential PET-MAD, first guess at the structure, which DFT may not use (16 atoms): 10 s on 4 vCPUs (AMD EPYC).", "r²SCAN+rVV10 single point, 3 runs (16 atoms): from 12 s (98 k-points, light settings) to 41 s (3×3×3 k-mesh, spin-polarised) on 4 vCPUs (AMD EPYC), summing to 68 s.", "r²SCAN+rVV10 single point, 10 runs: from 12 s to 26 s (both of those: 16 atoms, 108 k-points, spin-polarised, light settings) on 16 vCPUs (AMD EPYC), summing to 2.9 min.", "r²SCAN+rVV10 relaxation, 2 runs (16 atoms, 4 steps): 16 s (108 k-points) and 34 s (8×8×8 k-mesh) on 16 vCPUs (AMD EPYC).", "r²SCAN+rVV10 single point with band energies (16 atoms, 5×5×5 k-mesh, bands at 65 k-points): 24 s on 16 vCPUs (AMD EPYC).", "Together these used 71 vCPU-minutes."]}}